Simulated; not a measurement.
{"formula": "LuFe2Si2", "space_group": "I4/mmm", "property": "plasma frequency and Fermi velocity", "method": {"name": "r²SCAN", "program": "The DFT code and BoltzTraP2 26.3.1", "known_error": "In our tests on 28 metals, its plasma frequencies missed the measured ones by 13% in the median and were mostly too high, most of all in the magnets Fe and FeSn, at 1.7 and 2.6 times the measured."}, "notes": ["BoltzTraP2 interpolated the bands from 625 irreducible k-points. The sums over the Fermi surface are at 300 K, without spin–orbit coupling. The plasma frequency is Drude's, unscreened. All electrons are taken to have one mean free path λ, which isn't calculated. Correlations that make electrons heavier are left out.", "These are the figures of the magnetic order that is given, and can change much with that order.", "The remaining notes are on the crystal's structure and ground state.", "r²SCAN can give a metal moments that are too large, or that the real one lacks, and can choose the wrong order."], "caution": "The crystal's structure or ground state is in some doubt; see the notes after the results.", "structure": {"cell": {"a": 3.788, "c": 10.427}, "sites": [["Lu", "2a", 0, 0, 0], ["Fe", "4d", 0, 0.5, 0.25], ["Si", "4e", 0, 0, 0.388]], "relaxed_in": "r²SCAN", "starting_structure": "a calculated one from the Materials Project"}, "values": {"plasma_frequency_eV": 4.18, "rms_fermi_velocity_1e5_m_per_s": 5.83, "resistivity_times_mean_free_path_1e-16_ohm_m2": 18.7, "lowest_plasma_frequency_eV": 3.62, "highest_plasma_frequency_eV": 5.12, "resistivity_times_mean_free_path_along_best_axis_1e-16_ohm_m2": 14.1, "resistivity_times_mean_free_path_along_worst_axis_1e-16_ohm_m2": 22.3, "spin_polarisation_of_current_percent": 78}, "ground_state": {"method": "r²SCAN", "program": "dft", "energy_above_hull_meV_per_atom": 0, "magnetic_order": "ferromagnetic"}, "notes_on_the_results": {"notes": ["The plasma frequency is 3.62 eV in the ab plane and 5.12 along c, with a root mean square of 4.18.", "The resistivity times λ is 22.3 × 10⁻¹⁶ Ω m² in the ab plane and 14.1 along c, with a harmonic mean of 18.7.", "The mean plasma frequency is 3.94 eV for the majority spin and 1.40 eV for the minority spin, which add in squares. In these sums the two spins have 0.15 and 0.14 states per eV and atom, with root-mean-square velocities of 7.65 and 2.81 × 10⁵ m/s. With one relaxation time, the current's spin polarisation is 78%, in favour of the majority spin.", "The remaining notes are on the crystal's structure and ground state.", "Learned potentials relaxed some other structures of this formula and put them higher, and DFT didn't calculate them, so one may still be lower."]}, "run_times": {"this_property": ["r²SCAN single point with band energies (5 atoms, 1,200 k-points, bands at 100 k-points, spin-polarised): 18 s on 4 vCPUs (AMD EPYC).", "r²SCAN single point with band energies, 4 runs (5 atoms, 1,200 k-points, spin-polarised): from 9 s (bands at 320 k-points) to 25 s (bands at 625 k-points) on 16 vCPUs, summing to 55 s.", "BoltzTraP2, band interpolation and Boltzmann transport, 3 runs (5 atoms): from 12 s (8 bands, 100 irreducible k-points) to 15 s (8 bands, 625 irreducible k-points) on 4 vCPUs (AMD EPYC), summing to 39 s.", "Together these used 18 vCPU-minutes."]}}